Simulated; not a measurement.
{"formula": "LaMnSi2", "space_group": "Pnma", "property": "magnetocrystalline anisotropy and orbital moments", "method": {"name": "r²SCAN with spin–orbit coupling, in the projected form, by second variation, summed by tetrahedra, without the spins' canting", "program": "dft", "known_error": "On 20 ferromagnetic metals in our tests, given their measured structures and orders, it had the measured easy direction for 16 and the anisotropy constant within a factor of two for 10, but another order can reverse its sign. r²SCAN has no unique form for spins that can tilt. On 60 random magnets with small cells, in the DFT code but with smearing, older PAW data and coarser k-meshes, the spin–orbit part in its multicollinear form, which we trust less, differed from the projected form's by a median of 21%, and had the other sign for 6."}, "notes": ["These values belong to the calculated collinear order, which may well not be the real one, and another order would have others.", "The anisotropy is for 0 K, and includes the dipolar energy. We haven't tested the orbital moments against measurements.", "An element's sites are numbered as they come in the structure.", "The remaining notes are on the crystal's structure and ground state.", "r²SCAN can give a metal moments that are too large, or that the real one lacks, and can choose the wrong order."], "caution": "The crystal's structure or ground state is in some doubt; see the notes after the results.", "structure": {"cell": {"a": 7.554, "b": 3.971, "c": 10.485}, "sites": [["La", "4c", 0.1365, 0.25, 0.1286], ["Mn", "4c", 0.4966, 0.25, 0.896], ["Si", "4c", 0.1759, 0.25, 0.8167], ["Si", "4c", 0.2119, 0.25, 0.4299]], "relaxed_in": "r²SCAN", "starting_structure": "a calculated one from the Alexandria database"}, "values": {"anisotropy_constant_MJ_per_m3": 0.11, "anisotropy_energy_meV_per_magnetic_atom": 0.053, "easy_axis": "c", "hard_axis": "a", "direction_is_clear_of_the_k_point_error": true, "orbital_moments_μB": {"spins along c": {"La": -0.006, "Mn": 0.019}, "spins along b": {"La": -0.004, "Mn": 0.017}}}, "ground_state": {"method": "r²SCAN", "program": "dft", "energy_above_hull_meV_per_atom": 28, "magnetic_order": "antiferromagnetic"}, "notes_on_the_results": {"notes": ["In the calculated order, spins are parallel out to 3.97 Å, and opposed in all of the Mn–Mn pairs at 4.86 Å and in all at 6.28 Å. The real crystal's pattern can be another.", "Spin–orbit coupling is added to the collinear state by second variation. In r²SCAN the spin moments within atomic spheres are Mn ±3.40, Si2 ±0.06 μB.", "The easiest direction is c. Spins along b cost 0.053 meV per magnetic atom more, and along a, the hardest, 0.058. The barrier between the first two is K = 0.107 MJ/m³, to within about 0.009 from the k-points and how they are summed.", "In meV per magnetic atom, the energy along b less that along c is made of +0.095 from spin–orbit coupling in second variation with smearing, +0.000 from removing the smearing and −0.042 from the dipolar fields between the atoms (without a sample's shape). Half the change in each element's spin–orbit energy is La +0.056, Mn +0.034, Si +0.006. That splits what two elements cause together equally between them, and would add up to the first part if second order were exact.", "Orbital moments are means over a site's atoms, projected on orthogonalised (Löwdin) atomic orbitals, in second variation, and positive where parallel to the atom's spin.", "The dipolar part is summed over the spin density of the run without spin–orbit coupling. It leaves out each atom's field on itself, taking an atom to be all the points that lie nearest to it. With touching spheres as the atoms, it would be −0.045 meV per magnetic atom, in place of −0.042.", "In its projected form, r²SCAN sees the spin density only along the direction that is being tested, so a tilt of the spins away from that direction has no exchange field. Symmetry lets the spins cant when they lie along some of these directions. The projected form leaves out the energy of that canting, which can exceed the whole anisotropy, and reverse its sign.", "The finest k-mesh has 1,440 points. The directions' energies are summed on it by tetrahedra, which have no smearing but converge more slowly with the k-mesh. The density, the spin and orbital moments and the elements' shares have a Gaussian smearing of 0.1 eV. The PAW data and the cutoff, of 528 eV, are the defaults of the DFT code.", "The remaining notes are on the crystal's structure and ground state.", "Another structure of this formula, a measured one (COD 1518117) in space group Cmcm, lies 26 meV per atom below the crystal."]}, "run_times": {"this_property": ["r²SCAN single point (16 atoms, 180 k-points, spin-polarised): 41 s on 8 vCPUs (Intel Xeon).", "NumPy and SciPy, dipolar sum over the spin density: 9 s on 8 vCPUs (Intel Xeon).", "r²SCAN single point with force-theorem magnetic anisotropy, continued from the converged state (16 atoms, 180 k-points, 1,440-point k-mesh for the non-self-consistent bands, spin-polarised): 7.0 min on 8 vCPUs (Intel Xeon).", "Together these used 63 vCPU-minutes."]}}